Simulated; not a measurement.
{"formula": "Ca5Pd4In", "space_group": "P4/mmm", "property": "optical response and colour of a metal", "method": {"name": "r²SCAN", "program": "dft", "known_error": "In our tests on 21 metals, its reflectance near 633 nm missed the measured one by 4 percentage points in the median, but by 19 to 28 in copper, TiN and AuAl₂, and in an earlier test by 38 in VN."}, "notes": ["The spectrum is that of independent particles, without local fields or spin–orbit coupling. The free electrons' damping isn't calculated, but taken as 0.1 eV. The transitions between bands are smeared by 0.1 eV, and their lifetimes, which would smooth peaks and dips, are left out.", "A reflectance is a flat surface's at normal incidence, and the colour is that of its mirror reflection in daylight. They and ε are means over polarisations. The film is free-standing and has that mean ε, and the sunlight is AM1.5G. The sphere is far smaller than the wavelength, and a value for a range is a mean over photon energy.", "The lowest plasmon is taken as the first energy at which ε₁ rises through zero with an ε₂ under 2, or under 5 if that zero is sharp. The strongest peak of energy loss can lie far higher. Over 8 eV ε₁ often grazes zero, so the plasmon can be many eV wide, and another zero could have counted. Its energy hasn't been tested against measurement."], "structure": {"cell": {"a": 3.566, "c": 17.915}, "sites": [["Ca", "1a", 0, 0, 0], ["Ca", "2g", 0, 0, 0.1897], ["Ca", "2g", 0, 0, 0.3808], ["Pd", "2h", 0.5, 0.5, 0.0955], ["Pd", "2h", 0.5, 0.5, 0.2848], ["In", "1d", 0.5, 0.5, 0.5]], "relaxed_in": "r²SCAN", "starting_structure": "a calculated one from the Alexandria database"}, "values": {"unscreened_plasma_energy_of_free_electrons_eV": 4.93, "least_unscreened_plasma_energy_over_polarisations_eV": 4.79, "polarisation_of_plasmon_and_onset": "none, as they are those of the mean ε", "lowest_plasmon_eV": 9.79, "interband_onset_eV": null, "reflectance_percent": {"450 nm": 49, "550 nm": 63, "633 nm": 72, "650 nm": 73}, "permittivity_at_633_nm": {"ε1": -10, "ε2": 7.6}, "interband_ε2": {"0.5 eV": 37, "0.75 eV": 35, "1 eV": 42, "1.25 eV": 28, "1.5 eV": 14, "2 eV": 7.0, "3 eV": 4.5, "5 eV": 3.9}, "plasmonic_quality_−ε1/ε2_at_633_nm": 1.3, "colour_CIELAB": {"L*": 84, "a*": 0, "b*": 13, "C*": 13}, "sunlight_absorbed_by_an_opaque_piece_percent": 30, "daylight_through_a_10_nm_film_percent": 47, "width_of_hyperbolic_range_eV": 0.0, "absorption_of_a_small_sphere_in_water_um2_per_um3": {"400 to 700 nm": 40, "700 to 1350 nm": 4.1}, "mean_interband_ε2_from_800_to_2500_nm": 31}, "ground_state": {"method": "r²SCAN", "program": "dft", "energy_above_hull_meV_per_atom": 63, "magnetic_order": "none"}, "notes_on_the_results": {"notes": ["The free electrons' plasma energy is 4.93 eV (4.8 across c and 5.2 along c). The mean ε₁ first rises through zero at 4.48 eV, but with an ε₂ of 3.6 that is too damped to count as a plasmon. With such a loss a zero counts only if its width is under a fifth of its energy, and this one's width is 2.88 eV. The lowest zero that is sharp, or has little loss, is the plasmon at 9.79 eV.", "Up to 8 eV, the mean ε₂ of the transitions between bands has a local peak of 5.4 at 5.9 eV. It is already over 1 at 0.3 eV, the lowest energy that is looked at, so no onset is given. A clear window, in which it stays under 1 just above the plasmon, is looked for only where the plasmon lies under 5 eV.", "At 633 nm, depending on the polarisation, it reflects 73% across c and 69% along c, a contrast of 4 points.", "Between 0.5 and 5 eV, a small sphere of it in water absorbs with its most prominent peak at 3.84 eV, where its cross-section for each volume is 72 μm² per μm³ and ε is −1.0 + 3.9i. The sphere's plasmon needs ε₁ near −3.5 and a small ε₂.", "From 4.11 eV to 4.61 eV, ε₁ is negative for one polarisation and positive for another, and that is the widest of several such stretches. But to count as hyperbolic it has to be larger in size than ε₂ in both, and no such range is 0.05 eV wide. Within that stretch it comes nearest at 4.41 eV, where ε is −0.48 + 3.7i across c and 0.48 + 3.7i along c."]}, "run_times": {"this_property": ["r²SCAN single point with independent-particle optics (10 atoms, 288 k-points, 181 bands, k·p interpolation between the k-points): 2.1 min on 4 vCPUs (AMD EPYC)."]}}